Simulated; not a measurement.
{"formula": "RbH2PO4", "space_group": "Fdd2", "property": "orbital make-up of the electronic states", "method": {"name": "r²SCAN, with Löwdin's projections of the states", "program": "our DFT code", "known_error": "In our tests on 61 crystals, our DFT code and VASP agreed within 0.05 eV on a centre and 1 point on a share nine times in ten, but another choice of orbitals often changes a share by 10 to 60% of itself, and typically moves a centre by 0.1 eV, or by 0.3 for an early metal's d and 0.7 for a metal's p."}, "notes": ["Our DFT code projects the states on free atoms' orbitals, made orthogonal by Löwdin's method, and our own script averages over energy, so counts and shares are approximate.", "A shell's centre is the mean energy of the middle 80% of its filled states, over all its element's atoms, and its marks are the means around their 10% and 90% points. Its count includes its share of the bonds, so a formally empty shell has one too.", "What a shell has below the lowest energy that is counted, as in the 2s bands of N, O and F, is left out, so its count can be short.", "Energies are from the valence-band top, and states are counted down to −12 eV, or −17 for Rb 4p. A shell may have gaps between its marks, so its centre is a mean and needn't be a level. Weight in a distant band can pull a mark far out, and the centre too.", "The shares of the highest filled and the lowest empty state are means over any states that are degenerate with them. Those within 0.3 eV can differ, since a flatter band nearby can outweigh that state.", "These states are calculated without spin–orbit coupling, which would split Rb 4p.", "The remaining notes are on the crystal's structure and ground state.", "The gap in r²SCAN is typically 20 to 30% too narrow, by our tests."], "caution": "Some of these results are doubtful; see the notes after them.", "values": {"filled_shells": {"Rb 4p": {"electrons_per_atom": 6.0, "centre_eV": -8.01, "lower_mark_eV": -8.2, "upper_mark_eV": -7.8}, "H 1s": {"electrons_per_atom": 0.4, "centre_eV": -7.14, "lower_mark_eV": -8.9, "upper_mark_eV": -3.6}, "P 3p": {"electrons_per_atom": 1.1, "centre_eV": -4.77, "lower_mark_eV": -7.6, "upper_mark_eV": -2.2}, "O 2p": {"electrons_per_atom": 5.1, "centre_eV": -2.49, "lower_mark_eV": -6.9, "upper_mark_eV": -0.3}}, "shares_within_0.3_eV_of_the_valence_band_top_percent": {"O 2p": 98, "P 3p": 1, "the rest": 2}, "shares_within_0.3_eV_of_the_conduction_band_bottom_percent": {"H 1s": 4, "O 2p": 2, "the rest": 94}, "shares_of_the_highest_filled_state_percent": {"O 2p": 98, "the rest": 2}, "shares_of_the_lowest_empty_state_percent": {"H 1s": 4, "O 2p": 1, "the rest": 95}}, "structure": {"cell": {"a": 10.739, "b": 10.878, "c": 7.285}, "sites": [["Rb", "8a", 0, 0, 0], ["H", "16b", 0.0708, 0.2095, 0.6346], ["P", "8a", 0, 0, 0.5187], ["O", "16b", 0.0289, 0.3856, 0.1287], ["O", "16b", 0.1138, 0.0288, 0.3873]], "relaxed_in": "r²SCAN", "starting_structure": "a calculated one from the Materials Project"}, "ground_state": {"method": "r²SCAN", "program": "our DFT code", "energy_above_hull_meV_per_atom": 0, "magnetic_order": "none"}, "notes_on_the_results": {"notes": ["The highest energy at which Rb 4p holds most of the states is −7.81 eV, and the next band begins 0.70 eV above that.", "The rest of the states lies in shells that aren't named, such as most elements' outer s, or in no orbital, as between the atoms. At the conduction-band bottom it is so large that the named shells are a poor description. Most metals' empty p shells aren't projected on, so their neighbours' counts and shares take in part of that weight."]}, "run_times": {"this_property": ["Our DFT code, r²SCAN single point with density of states (16 atoms, 5×5×5 k-mesh, 11×11×11 k-mesh for the density of states): 35 s on 16 vCPUs (AMD EPYC)."]}}